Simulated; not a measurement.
{"formula": "PdGeBi", "space_group": "C2/m", "property": "one free layer's structure and bands, and the energy to peel it off the crystal", "method": {"name": "r²SCAN+rVV10", "program": "dft", "known_error": "In our tests its exfoliation energies lay within the wide scatter of measurements for three crystals and 35% under the one measurement for a fourth, and of gapless layers only graphene has been compared, whose work function it put 0.3 eV too low."}, "notes": ["The layer's values leave out spin–orbit coupling.", "The layer was relaxed with about 14 Å of vacuum between its images, keeping its symmetry, and wasn't tested for distortions or unstable vibrations. Its cell is converged to about 0.3% by its stress, with any steps made between relaxations in fixed cells.", "The space group and the ground state are the bulk crystal's, as are the sizes of the errors in the later notes, though their warnings about the method hold for the layer too."], "caution": "Some of these results are doubtful; see the notes after them.", "values": {"exfoliation_energy_meV_per_Å2": 43.8, "exfoliation_energy_meV_per_atom": 117, "layer_band_gap_eV": 0.0, "layer_states_at_fermi_level_per_eV_per_atom": 0.23, "layer_work_function_eV": 3.91, "layer_magnetic_order": "none", "layer_thickness_between_outermost_nuclei_Å": 5.79, "layer_strain_when_freed_percent": {"least": -1.3, "greatest": -0.7}, "layer_spacing_in_the_crystal_Å": 8.31, "shortest_contact_between_layers_Å": 3.47}, "structure": {"free_layer": {"layer_group_in_its_standard_setting": "c2/m11", "cell": {"a": 4.235, "b": 4.268, "gamma": 119.74}, "columns": ["element", "x", "y", "height_Å"], "atoms": [["Pd", 0.104, 0.2081, -1.426], ["Pd", 0.896, 0.7919, 1.426], ["Ge", 0.7756, 0.5513, -1.004], ["Ge", 0.2244, 0.4487, 1.004], ["Bi", 0.4395, 0.8789, -2.897], ["Bi", 0.5605, 0.1211, 2.897]], "relaxed_in": "r²SCAN+rVV10"}, "bulk_crystal": {"cell": {"a": 7.509, "b": 4.264, "c": 8.429, "beta": 99.59}, "sites": [["Pd", "4i", 0.0666, 0, 0.3278], ["Ge", "4i", 0.2497, 0, 0.6162], ["Bi", "4i", 0.3711, 0, 0.1525]], "relaxed_in": "r²SCAN+rVV10", "starting_structure": "a calculated one from the Alexandria database"}}, "ground_state": {"method": "r²SCAN+rVV10", "program": "dft", "energy_above_hull_meV_per_atom": 122, "magnetic_order": "none"}, "notes_on_the_results": {"notes": ["The shortest contact between the crystal's layers is Bi–Bi, which may be partly a chemical bond, unlike those in the van der Waals crystals of our tests."]}, "run_times": {"this_property": ["r²SCAN+rVV10 single point, 9 runs (6 atoms): from 7 s (169 k-points, spin-polarised, cell with vacuum) to 41 s (1,352 k-points) on 16 vCPUs, summing to 4.1 min.", "r²SCAN+rVV10 single point, 2 runs (6 atoms, 169 k-points, cell with vacuum): 24 s each on 4 vCPUs (Intel Xeon).", "r²SCAN+rVV10 relaxation in a fixed cell, 5 runs (6 atoms, 169 k-points, cell with vacuum): from 13 s (4 steps) to 16 s (5 steps) on 16 vCPUs (Intel Xeon), summing to 71 s.", "r²SCAN+rVV10 single point with band energies (6 atoms, 169 k-points, bands at 232 k-points, cell with vacuum): 20 s on 16 vCPUs (Intel Xeon).", "Together these used 93 vCPU-minutes."]}}